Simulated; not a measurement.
{"formula": "CsPb2Cl5", "space_group": "I4/mcm", "property": "band gap", "method": {"name": "HSE06, without phonons or spin–orbit coupling, but for the values that name the coupling", "program": "dft", "known_error": "In our tests on ten halides of Tl or Pb, HSE06 without spin–orbit coupling missed the measured gap by 0.3 eV on average, either way."}, "notes": ["HSE06's band edges were sought on its k-mesh, at points where the ground state's bands lie at or near their edges, and where its own levels pointed to a narrower gap. So a place that symmetry doesn't fix is usually taken from those bands, and is only rough.", "The change that spin–orbit coupling makes to the gap is from HSE06 made self-consistent with it.", "In our tests on five halides of Tl or Pb, HSE06's gap with the coupling was 0.4 to 1.0 eV narrower than the measured one.", "Coordinates of k are in the reciprocal axes of the conventional cell."], "structure": {"cell": {"a": 8.083, "c": 14.506}, "sites": [["Cs", "4a", 0, 0, 0.25], ["Pb", "8h", 0.1651, 0.6651, 0], ["Cl", "4c", 0, 0, 0], ["Cl", "16l", 0.1537, 0.6537, 0.3725]], "relaxed_in": "r²SCAN+rVV10", "starting_structure": "a measured one from the Crystallography Open Database"}, "values": {"band_gap_eV": 4.79, "gap_type": "indirect", "valence_top_at": "near k = (0.27, 0.24, 1)", "conduction_bottom_at": "zone-boundary point k = (0, 0, 1)", "least_direct_gap_eV": 4.95, "least_direct_gap_at": "near k = (0.23, 0.23, 1)", "band_gap_with_spin_orbit_eV": 4.04, "least_direct_gap_with_spin_orbit_eV": 4.23}, "measured": ["The measured optical gap is 4.27 eV, from a direct Tauc plot, at an unstated temperature, by optical absorption, on a thin single-crystal plate, taken here to be of the form with space group I4/mcm (Stojkovski and Szafrański, Inorganic Chemistry, 2024).", "A measured optical gap includes the effect of vibrations, which usually narrow it, by as much as 1 eV in the widest gaps. The exciton's binding lowers it too, and only some calculations include that. It can lie above a calculated one where the gap is indirect or forbidden, or where it is read from a Tauc plot, which depends on the kind of transition that is assumed.", "Measured: optical gap 4.46 eV (powder, diffuse reflectance onset)."], "ground_state": {"method": "r²SCAN+rVV10", "program": "dft", "energy_above_hull_meV_per_atom": 0, "band_gap_eV": 4.21, "band_gap_with_spin_orbit_eV": 3.46, "magnetic_order": "none"}, "notes_on_the_results": {"notes": ["At their nearest, the two edges' k-points lie 0.28 Å⁻¹ apart."]}, "run_times": {"this_property": ["HSE06 single point with band energies, 2 runs (16 atoms): 21 s (2×2×2 k-mesh, bands at 3 k-points) and 30 s (16 k-points, bands at 5 k-points) on 16 vCPUs (AMD EPYC).", "HSE06+SOC single point with band energies (16 atoms, 2×2×2 k-mesh, bands at 3 k-points): 74 s on 32 vCPUs (AMD EPYC).", "Together these used 53 vCPU-minutes."]}}